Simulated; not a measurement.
{"formula": "Mg(H2PO4)2·4H2O", "space_group": "P-1", "property": "Seebeck coefficient against doping and temperature", "of": {"carriers": "holes"}, "method": {"name": "Boltzmann equation at a constant relaxation time, on r²SCAN's bands with spin–orbit coupling and without rVV10", "program": "The DFT code and BoltzTraP2 26.3.1", "known_error": "In our only tests with gaps over 1 eV in r²SCAN, on three oxides and TiCoSb, whose gaps reach 2.2 eV, it fell short of all 14 measured coefficients, typically by a third. Our checks add no k-points between the lines that a note describes, so a value can occasionally be off by several times what they show, above all where many bands cross near an edge, as in a supercell."}, "notes": ["Each mass is that of one parabolic band with as many holes and the same conductivity or Seebeck coefficient.", "The values without an axis are for grains of all orientations side by side. In so low a symmetry the axes are the conductivity's principal ones, which are found anew at each doping and temperature.", "While one sign of carrier conducts, the coefficient depends on how the relaxation time changes with energy, and not on its length. The second set of values has scattering in proportion to the density of states, which in doped crystals missed measurements by more, nearly always falling short, and sometimes had the wrong sign.", "Doping only moves the Fermi level in the static crystal's bands, which is crude at 10²¹ per cm³. Phonon drag and polarons are left out, and whether the crystal can be so doped or so heated isn't calculated.", "The remaining notes are on the crystal's structure and ground state.", "The gap in r²SCAN+rVV10 is typically 20 to 30% too narrow, by our tests."], "caution": "Some of these results are doubtful; see the notes after them.", "structure": {"cell": {"a": 7.491, "b": 7.688, "c": 9.025, "alpha": 67.37, "beta": 85.49, "gamma": 73.72}, "sites": [["Mg", "2i", 0.1446, 0.2314, 0.2952], ["H", "2i", 0.0058, 0.3273, 0.7962], ["H", "2i", 0.1783, 0.7369, 0.8727], ["H", "2i", 0.172, 0.6287, 0.5089], ["H", "2i", 0.2128, 0.8705, 0.0955], ["H", "2i", 0.3227, -0.0072, 0.8537], ["H", "2i", 0.3017, 0.0424, 0.0686], ["H", "2i", 0.3228, 0.4434, 0.3853], ["H", "2i", 0.3369, 0.8287, 0.4341], ["H", "2i", 0.3612, 0.5018, 0.5997], ["H", "2i", 0.4059, 0.4265, 0.2265], ["H", "2i", 0.4734, 0.9604, 0.3763], ["H", "2i", 0.5126, 0.2561, 0.8683], ["P", "2i", 0.0893, 0.0988, 0.6884], ["P", "2i", 0.2397, 0.4345, 0.9152], ["O", "2i", 0.026, 0.7931, 0.2019], ["O", "2i", 0.0368, 0.9083, 0.7403], ["O", "2i", 0.0562, 0.2297, 0.5145], ["O", "2i", 0.0652, 0.5016, 0.8109], ["O", "2i", 0.2537, 0.2616, 0.0716], ["O", "2i", 0.2634, 0.6126, 0.9491], ["O", "2i", 0.3009, 0.0554, 0.7342], ["O", "2i", 0.3061, 0.5857, 0.4928], ["O", "2i", 0.3213, 0.9189, 0.0497], ["O", "2i", 0.3362, 0.3666, 0.317], ["O", "2i", 0.3434, 0.9644, 0.3965], ["O", "2i", 0.4107, 0.3799, 0.8115]], "relaxed_in": "r²SCAN+rVV10", "starting_structure": "a measured one from the Crystallography Open Database"}, "values": {"net_doping_per_cm3": [1e+18, 1e+19, 1e+20, 1e+21], "seebeck_coefficient_microvolt_per_K": {"300 K": [739, 540, 341, 133], "600 K": [778, 580, 381, 180], "900 K": [819, 620, 422, 225]}, "seebeck_coefficient_with_scattering_by_density_of_states_microvolt_per_K": {"300 K": [744, 546, 347, 141], "600 K": [784, 586, 387, 186], "900 K": [820, 622, 423, 225]}, "seebeck_coefficient_by_axis_microvolt_per_K": {"best conducting": {"300 K": [737, 538, 338, 127], "600 K": [763, 564, 365, 160], "900 K": [794, 596, 397, 197]}, "second": {"300 K": [736, 538, 339, 137], "600 K": [794, 595, 397, 200], "900 K": [840, 642, 444, 249]}, "third": {"300 K": [761, 562, 364, 166], "600 K": [826, 628, 430, 233], "900 K": [870, 672, 473, 276]}}, "conductivity_over_relaxation_time_1e18_per_ohm_m_s": {"300 K": [0.0016, 0.016, 0.16, 1.3], "600 K": [0.00088, 0.0088, 0.087, 0.76], "900 K": [0.00061, 0.0061, 0.061, 0.55]}, "conductivity_over_relaxation_time_by_axis_1e18_per_ohm_m_s": {"best conducting": {"300 K": [0.0032, 0.032, 0.32, 2.7], "600 K": [0.0017, 0.017, 0.16, 1.4], "900 K": [0.001, 0.01, 0.1, 0.91]}, "second": {"300 K": [0.0012, 0.012, 0.11, 0.94], "600 K": [0.00068, 0.0067, 0.067, 0.6], "900 K": [0.00051, 0.0051, 0.051, 0.48]}, "third": {"300 K": [0.00043, 0.0043, 0.042, 0.38], "600 K": [0.00032, 0.0032, 0.031, 0.3], "900 K": [0.00028, 0.0028, 0.028, 0.27]}}, "fermi_level_below_the_valence_band_top_eV": {"300 K": [-0.19, -0.13, -0.07, 0.0], "600 K": [-0.41, -0.29, -0.17, -0.05], "900 K": [-0.65, -0.47, -0.29, -0.1]}, "conductivity_mass_in_electron_masses": {"300 K": [18, 18, 18, 21], "600 K": [32, 32, 32, 37], "900 K": [46, 46, 47, 51]}, "seebeck_mass_in_electron_masses": {"300 K": [6.7, 6.7, 6.5, 5.2], "600 K": [4.5, 4.5, 4.5, 4.0], "900 K": [4.1, 4.1, 4.1, 4.0]}, "highest_power_factor_over_relaxation_time_1e10_W_per_m_K2_s": {"300 K": 2.9, "600 K": 2.5, "900 K": 2.8}, "doping_at_that_power_factor_per_cm3": {"300 K": 5e+20, "600 K": 8e+20, "900 K": 1e+21}, "seebeck_coefficient_at_that_power_factor_microvolt_per_K": {"300 K": 198, "600 K": 200, "900 K": 225}, "gap_of_these_bands_eV": 6.37}, "ground_state": {"method": "r²SCAN+rVV10", "program": "dft", "energy_above_hull_meV_per_atom": 0, "magnetic_order": "none"}, "notes_on_the_results": {"notes": ["The holes are so heavy that they may hop rather than move in bands, which the calculation assumes.", "The bands have a gap of 6.37 eV, against a gap of 6.37 eV without spin–orbit coupling.", "Within 0.3 eV of their top, the valence bands have maxima at the zone-boundary point k = (0.5, 0.5, 0) (one valley), at the zone-boundary point k = (0.5, 0, −0.5) (one valley, 0.08 eV lower), at the zone-boundary point k = (0.5, 0, 0) (one valley, 0.17 eV lower) and at the zone-boundary point k = (0.5, 0, 0) (one valley, 0.28 eV lower). Here k is in the reciprocal axes of the conventional cell. Valleys with a barrier of under 15 meV between them count as one. Where two bands cross, the interpolation can make the crossing look like a valley.", "The sums count the calculated bands' states within 1.2 eV of the band edges, with BoltzTraP2's limit on the Fermi function's argument (fd._FD_XMAX) set to 60. For the second set, our script finds the mean squared velocity at each energy in bins of 0.005 meV, on up to eight randomly shifted k-meshes.", "BoltzTraP2 interpolated the bands from 489 k-points that symmetry leaves distinct, and misses further points near the edges by about 1 meV. The crystal's lattice planes lie up to 8.3 Å apart, so each k-point near a band edge was put on a line of 16 across the zone, at right angles to those planes. As a check, the sums were repeated with lines of half as many, and with a Fourier series that is smoother from one line to the next, each time with other random shifts. That changes the given tables of Seebeck coefficients and conductivities by 2% or less, with a coefficient's size taken as at least 86 μV/K and at most 500.", "The highest power factor is sought among the dopings of 10¹⁷ to 10²¹ per cm³ that give the coefficient the carriers' own sign, and leave the Fermi level within 0.5 eV of the gap. At 900 K it is still rising at one of those limits.", "The remaining notes are on the crystal's structure and ground state.", "Its volume ends 5% smaller than in the measured structure from which it began. The calculation leaves out thermal and zero-point expansion."]}, "run_times": {"this_property": ["r²SCAN single point, 2 runs (54 atoms): 11 s (3×3×3 k-mesh) and 24 s (100 k-points) on 16 vCPUs (AMD EPYC).", "r²SCAN single point with band energies, 2 runs (54 atoms, 3×3×3 k-mesh): 20 s (bands at 30 k-points) and 24 s (bands at 107 k-points) on 16 vCPUs (AMD EPYC).", "r²SCAN+SOC single point with band energies, 3 runs (54 atoms, 3×3×3 k-mesh): from 23 s (bands at 7 k-points) to 4.7 min (bands at 102 k-points) on 16 vCPUs (Intel Xeon), summing to 7.2 min.", "r²SCAN+SOC single point with band energies, 2 runs (54 atoms, 3×3×3 k-mesh): 3.4 min (bands at 187 k-points) and 6.0 min (bands at 188 k-points) on 16 vCPUs (Intel Xeon).", "BoltzTraP2, band interpolation and Boltzmann transport, 3 runs (54 atoms, 20 bands): from 29 s (273 irreducible k-points) to 31 s (489 irreducible k-points) on 4 vCPUs (Intel Xeon), summing to 90 s.", "BoltzTraP2, band interpolation and search for valleys (54 atoms, 20 bands, 120 irreducible k-points): 3 s on 4 vCPUs (AMD EPYC).", "Together these used 4.9 vCPU-hours."]}}